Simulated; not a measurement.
{"property": "capture of carriers at a defect's level", "host": "silicon", "formula": "Si", "space_group": "Fd-3m", "defect": "a vacancy of Si next to an interstitial Li", "symbol": "v_Si–Li_i", "level": "(+1/0)", "series": ["Capture at the levels of v_Si–Li_i in silicon", "Capture at the (+1/0) level of v_Si in silicon, alone and with a neighbouring defect", "Capture at the (+1/0) level of Li_i in silicon, alone and with a neighbouring defect"], "method": "Every value is calculated by DFT, and not measured, in our plane-wave PAW DFT code. Each is under its method's name: the screened hybrid HSE06; DD-r²SCAN, which is r²SCAN with a share of 1/ε∞ = 0.089 of unscreened exact exchange; the middle-range hybrid HISS; or plain r²SCAN, whose gap is too narrow. The cell has 216 sites, on r²SCAN's lattice, with a shifted 2×2×2 k-mesh and smooth cutoffs centred on 300 eV (HSE06, DD-r²SCAN, HISS and r²SCAN). Each charge's start came from a search of many sites, shapes and spins in r²SCAN and HSE06, on an earlier build. HSE06 relaxed those starts. To find two states that a downhill path joins, one charge's structure is then given the other charge and relaxed. Each method relaxed both states at those spins, and followed each along the line through the minima, with closed shells kept unpolarised. Lower electronic states were searched for at both minima's structures, and not at the other points. The points take a looser SCF tolerance than the default, which moved a test's energy by under 0.2 meV. Where the carrier leaves its orbital on the defect, the difference of the two curves is extended as a straight line. Levels have Kumagai and Oba's correction (Phys. Rev. B 89, 195205), and count from that method's own band edges. Cross-sections follow Alkauskas, Yan and Van de Walle (Phys. Rev. B 90, 075202), on each method's anharmonic curves. All take HSE06's electron–phonon coupling with the bands within 26 meV of the edge, uncorrected for the cell's charge, and a point charge's Sommerfeld factor at HSE06's harmonic mean mass. That analysis is by our own code. There is no spin–orbit coupling, dispersion term, vibrational entropy or narrowing of the gap by vibrations.", "lab_check": {"result": "This kind missed most of the marks that were set before it was compared with measurements. Only its levels passed. The figures are HSE06's, mostly for Si, Ge and GaN, and no gate oxide or silicon nitride was checked.", "levels": "Passed in HSE06 and DD-r²SCAN, and missed in the other two. 55 of 57 were found, and missed by 0.13 eV on average (10% of the gap), and by up to 0.67. DD-r²SCAN's missed by 0.13, HISS's by 0.18 and r²SCAN's by 0.28. Differences within a host missed by 0.14 eV, which is 90% of their mean size, though those over 0.2 eV had the right sign in 93% of pairs. The only three in oxides (Ga₂O₃ and ZnO) were all about 0.4 eV too shallow (34 to 71% of their depth). HSE06's gaps of GaN and AlN are 8% too narrow, and the other hybrids' 5 to 16% too wide. Oxides' gaps may be further off.", "relaxation_energies": "Missed. 20 were too large by 0.17 eV on average (53% of the measured mean), as an offset and not a factor, and the other hybrids' were larger still. In GaN about 0.07 eV of that comes from how the measured ones are defined. Changes within a host were good to 28%, and those over 0.1 eV had the right sign in 96% of pairs. Ten phonon energies were 37% too low, largely as they leave out the ions beyond the cell.", "light": "Missed. All 16 energies were too low, by 0.45 eV on average (17%; DD-r²SCAN's missed by 12% and HISS's by 11%) and by up to 1.3 in ZnO, though changes over 0.2 eV within a host all had the right sign. Ten widths in GaN were within 11% on average, but their order was unreliable.", "cross_sections": "Missed badly. 30 of 44 got a value. The 16 that release under three times their relaxation energy were off by a median factor of 10, and by up to 10⁵. The other 14 were off by a median factor of about 6,000, and by up to 10¹⁰ or more, nearly all too low, as were all 7 at attractive centres.", "barriers": "Missed. The cross-sections' own had a value for only 11, which missed by 0.02 eV on average, or as much as their size. Of the 16 classical barriers on the curves, 8 were under 0.1 eV, and the rest were 0.12 to 2.3 eV. So a high barrier or a small cross-section here doesn't show that the real capture is slow."}, "known_error": "A random sample, of 69 levels of 25 defects, was repeated in HSE06 in a cell about twice as large, at one k-point. In gaps over 2 eV the levels moved by 0.3% of the gap on average, the relaxation energies by 1.5% of their mean and the barriers by 5% of theirs. In narrower gaps those were 1.3%, 7% and 27%, the last mostly in a few cases. Cross-sections typically moved under twofold, but at worst by over 10⁵ (in Ge). By the later, fuller set of those repeats, about one in nine distances between the minima, and one in seven Huang–Rhys factors, moved by 10% or more. Searching 26 crossings in all coordinates changed their barriers by about 20% of their mean, and lowered 5 by over 0.1 eV. In a small cell, VASP's HSE06 repeated 172 sums of the two relaxation energies to 0.3% of their mean in the wider gaps, and to 0.5% in the narrower. In one more it ended in another electronic state, and was 55% higher. A barrier that rests on an extended curve is rough. Searching 61 defects again, with three times the random moves, found a lower state at 7 of their 183 stable charges (4%).", "definitions": "Q is the mass-weighted distance along the straight line from the higher charge's minimum (x = 0) to the lower's (x = 1). A charge's relaxation energy is its energy at the other's structure above its own minimum. Its phonon energy is from the cell's curvature along Q about that minimum, and its Huang–Rhys factor counts the phonons in its relaxation. A barrier on the curves is the least classical energy at which the two states meet, with the carrier at its band's edge. Tunnelling or a crossing off the line can make a real activation energy far lower, and a repulsive centre's field adds to it. Marcus's is (released − λ)²/4λ, for the mean relaxation energy λ, where the two are within twofold. A capture is inverted if it releases more than the final charge's relaxation energy. Light's energies are vertical ones, between the level and that band's edge. They're given where they lie in the gap and both charges keep the carrier on the defect, and don't show that it glows. A width is at half height, for a Gaussian. It takes one vibration along the line for all those in the cell, and so is narrower than they would give wherever soft and stiff ones both take part. A cross-section is for direct capture by many phonons alone, into one final structure, and is the coefficient over √(3kT/m), with the density-of-states mass. It leaves out capture through excited or hydrogen-like states, other vibrations, Auger capture and light, so a real one can be far larger. The carrier is taken to be in its band, though many oxides trap holes by themselves. A host's atom between the sites, with an empty site beside it, has sometimes just swung aside by about 1 Å, with its bonds whole. A small v is a vacancy.", "notes_with_values_in_HSE06_unless_they_name_another_method": ["Some of these results are doubtful; see the notes after them."], "band_gap_eV": {"HSE06": 1.14, "DD-r²SCAN": 1.15, "HISS": 1.42, "r²SCAN": 0.77}, "level_above_valence_band_eV": {"HSE06": 0.16, "DD-r²SCAN": 0.16, "HISS": 0.31, "r²SCAN": 0.0}, "distance_between_the_minima_u½Å": {"HSE06": 2.86, "DD-r²SCAN": 1.61, "HISS": 1.91, "r²SCAN": 2.57}, "longest_move_of_an_atom_Å": {"HSE06": 0.68, "DD-r²SCAN": 0.39, "HISS": 0.44, "r²SCAN": 0.56}, "states": [{"charge": 1, "net_spin_μB": 2, "structure_in_HSE06": "One Li lies 0.70 Å from a 4-fold site of Si, with 4 Si at 2.49 to 2.96 Å.", "relaxation_is_a_rough_one_from_an_extended_curve_in": "r²SCAN", "relaxation_energy_eV": {"HSE06": 0.17, "DD-r²SCAN": 0.13, "HISS": 0.16, "r²SCAN": 0.13}, "phonon_energy_meV": {"HSE06": 15, "DD-r²SCAN": 19, "HISS": 18, "r²SCAN": 14}, "Huang_Rhys_factor": {"HSE06": 11.0, "DD-r²SCAN": 6.7, "HISS": 8.5, "r²SCAN": 9.1}}, {"charge": 0, "net_spin_μB": 3, "structure_in_HSE06": "One Li lies on a 4-fold site of Si, with 4 Si at 2.51 Å.", "relaxation_energy_eV": {"HSE06": 0.2, "DD-r²SCAN": 0.16, "HISS": 0.17, "r²SCAN": 0.14}, "phonon_energy_meV": {"HSE06": 20, "DD-r²SCAN": 27, "HISS": 22, "r²SCAN": 17}, "Huang_Rhys_factor": {"HSE06": 10.0, "DD-r²SCAN": 5.9, "HISS": 7.5, "r²SCAN": 8.6}}], "electron_capture": {"reaction": "v_Si–Li_i(+1) + e⁻ → v_Si–Li_i(0)", "centre": "attractive", "energy_released_eV": {"HSE06": 0.98, "DD-r²SCAN": 0.99, "HISS": 1.1, "r²SCAN": 0.77}, "barrier_rests_on_an_extended_curve_in": "DD-r²SCAN and HISS", "barrier_on_the_curves_eV": {"HSE06": "not found, as the level stops moving", "DD-r²SCAN": "over 1.3", "HISS": "over 1.3", "r²SCAN": "not found, as the level stops moving"}, "Marcus's_barrier_eV": {"HSE06": 0.86, "DD-r²SCAN": 1.24, "HISS": 1.36, "r²SCAN": 0.75}, "emitted_light_eV": {"HSE06": 0.78, "DD-r²SCAN": 0.83, "HISS": 0.93, "r²SCAN": 0.63}, "its_width_at_0_K_eV": {"HSE06": 0.1, "DD-r²SCAN": 0.13, "HISS": 0.12, "r²SCAN": 0.09}, "absorbed_light_that_frees_the_carrier_eV": {"DD-r²SCAN": 1.11, "HISS": 1.26}, "no_cross_section": "The curves give none."}, "hole_capture": {"reaction": "v_Si–Li_i(0) + h⁺ → v_Si–Li_i(+1)", "centre": "neutral", "energy_released_eV": {"HSE06": 0.16, "DD-r²SCAN": 0.16, "HISS": 0.31, "r²SCAN": 0.0}, "barrier_rests_on_an_extended_curve_in": "DD-r²SCAN", "barrier_on_the_curves_eV": {"HSE06": 0.0, "DD-r²SCAN": 0.0, "HISS": 0.06, "r²SCAN": 0.04}, "Marcus's_barrier_eV": {"HSE06": 0.0, "DD-r²SCAN": 0.0, "HISS": 0.04, "r²SCAN": 0.03}, "emitted_light_eV": {"HISS": 0.16}, "absorbed_light_that_frees_the_carrier_eV": {"HSE06": 0.36, "DD-r²SCAN": 0.32, "HISS": 0.48, "r²SCAN": 0.15}, "direct_multiphonon_cross_section_at_300_K_cm²": {"HSE06": 1.6e-14, "DD-r²SCAN": 5.8e-15, "HISS": 1.9e-15, "r²SCAN": 1.1e-15}, "its_range_among_the_hybrids_in_decades": 0.9, "in_HSE06": {"coupling_eV_per_u½Å": 0.012, "coupling_taken_at": "v_Si–Li_i(+1)", "Sommerfeld_factor_at_300_K": 1.0, "coefficient_at_300_K_cm³_per_s": 2.4e-07, "cross_section_cm²": {"150 K": 3e-14, "450 K": 1e-14}, "its_activation_energy_near_300_K_eV": -0.03}}, "agreement_between_methods": {"the_level_lies": {"in the gap's lower half": "HSE06, DD-r²SCAN, HISS and r²SCAN"}, "the_electron's_capture_is": {"inverted": "HSE06, DD-r²SCAN, HISS and r²SCAN"}, "the_hole's_capture_is": {"not inverted": "HSE06 and r²SCAN", "inverted": "DD-r²SCAN and HISS"}, "range_of_λ_among_the_hybrids_as_percent_of_its_mean": 25}, "atoms_in_HSE06": {"orbital_that_takes_the_carrier": "By Löwdin's projections at x = 0.5 and one k-point, which can make like atoms differ, it has 47% on Si4 (mostly p), and 13% on the half of the atoms that is furthest from the defect.", "bonds_and_near_distances_that_change_most_Å_from_+1_to_0": ["Si4–Li1 2.963 → 2.509", "Si7–Si2 2.360 → 2.331", "Si4–Si8 2.360 → 2.332", "Si3–Si6 2.359 → 2.331", "Si5–Si1 2.359 → 2.331", "Si9–Si4 2.360 → 2.332"], "columns": "atom | place at x = 0, in Å from the defect's middle | move to x = 1, in Å | moments at x = 0 and 1, in μB", "nearest_atoms": ["Li1 | 0.00 0.00 0.00 | 0.39 -0.39 -0.39 | 0.16 0.21", "Si1 | 1.98 1.07 1.07 | -0.13 -0.02 -0.02 | 0.39 0.38", "Si2 | -1.07 1.06 -1.98 | 0.02 -0.02 0.12 | 0.38 0.38", "Si3 | -1.07 -1.98 1.06 | 0.02 0.13 -0.02 | 0.39 0.38", "Si4 | 1.71 -1.71 -1.71 | 0.13 -0.13 -0.13 | -0.18 0.37", "Si5 | 0.41 2.31 2.31 | -0.01 0.02 0.02 | 0.04 0.04", "Si6 | -2.31 -0.41 2.31 | -0.02 0.01 0.02 | 0.04 0.04", "Si7 | -2.31 2.31 -0.41 | -0.02 0.02 0.01 | 0.04 0.04", "Si8 | 3.08 -3.08 -0.37 | 0.05 -0.05 -0.03 | -0.01 0.04", "Si9 | 0.37 -3.08 -3.09 | 0.03 -0.05 -0.05 | -0.01 0.04"]}, "curves_in_HSE06": {"columns": "x | Q in u½Å | the cell's energy in eV above its own minimum, of v_Si–Li_i(+1) | of v_Si–Li_i(0). Brackets mark a point that the curve leaves out, as one charge's electrons are changing their state there or before it, and a dash one that wasn't obtained.", "points": ["-1.77 | -5.06 | 1.142 | 1.638", "-1.33 | -3.79 | 0.592 | 1.045", "-0.89 | -2.53 | 0.234 | 0.630", "-0.44 | -1.26 | 0.050 | 0.366", "0.00 | 0.00 | 0.000 | 0.199", "0.17 | 0.48 | 0.005 | 0.150", "0.33 | 0.95 | 0.020 | 0.106", "0.50 | 1.43 | 0.043 | 0.066", "0.67 | 1.90 | 0.074 | 0.033", "0.83 | 2.38 | 0.115 | 0.009", "1.00 | 2.86 | 0.168 | 0.000", "1.44 | 4.12 | 0.413 | 0.096", "1.89 | 5.38 | 0.885 | 0.498", "2.33 | 6.65 | 1.799 | 1.409", "2.68 | 7.66 | 3.046 | 2.668"]}, "host_crystal": {"primitive_cell_Å": ["0.0000 2.7221 -2.7221", "-2.7221 -2.7221 0.0000", "0.0000 2.7221 2.7221"], "supercell_matrix": [[-3, -6, -3], [-3, 0, 3], [-3, 0, -3]], "nearest_image_Å": 16.3, "means_over_directions_in_HSE06": {"optical_permittivity": 11.22, "static_permittivity": 11.2}, "masses_of_one_band_and_valley_in_HSE06": {"electron": {"density_of_states": 0.32, "harmonic_mean": 0.26}, "hole": {"density_of_states": 0.57, "harmonic_mean": 0.22}}}, "notes_on_the_results": {"notes_with_values_in_HSE06_unless_they_name_another_method": ["v_Si–Li_i(+1) has parallel spins that are shared among several atoms, which a hybrid's single determinant may favour too much.", "In the search for starts v_Si–Li_i(+1) had another spin within 0.1 eV, so its spin is undecided.", "v_Si–Li_i(0) has parallel spins that are shared among several atoms, which a hybrid's single determinant may favour too much.", "In the search for starts v_Si–Li_i(0) had another spin within 0.1 eV, so its spin is undecided.", "In HSE06 and r²SCAN the level stops moving along the line before it reaches the conduction band. An excited state, which an extended curve may follow, or other motions could still take it there, so this doesn't show that electrons are captured slowly.", "In HSE06 an atom moves by over 0.6 Å, so one straight vibration describes the change only roughly."]}, "run_times": ["HSE06 relaxation and search for lower electronic states in our DFT code, 3 runs (216 atoms): 35 to 48 s each on one H200.", "HSE06 in our DFT code: both charges' relaxations, the points of both curves, and the searches for lower electronic states (216 atoms): 364 s on one H200.", "HSE06 relaxation of the perfect supercell, and band edges in the primitive cell, in our DFT code (216 atoms): 23 s on one H200.", "HSE06 electron–phonon couplings with the band edges in our DFT code (216 atoms): 280 s on one H200.", "DD-r²SCAN in our DFT code: both charges' relaxations, the points of both curves, and the searches for lower electronic states (216 atoms): 490 s on one H200.", "DD-r²SCAN relaxation of the perfect supercell, and band edges in the primitive cell, in our DFT code (216 atoms): 19 s on one H200.", "HISS in our DFT code: both charges' relaxations, the points of both curves, and the searches for lower electronic states (216 atoms): 393 s on one H200.", "HISS relaxation of the perfect supercell, and band edges in the primitive cell, in our DFT code (216 atoms): 29 s on one H100.", "r²SCAN in our DFT code: both charges' relaxations, the points of both curves, and the searches for lower electronic states (216 atoms): 2,324 s on 32 vCPUs (AMD EPYC).", "r²SCAN relaxation of the perfect supercell, and band edges in the primitive cell, in our DFT code (216 atoms): 36 s on 32 vCPUs (AMD EPYC)."]}